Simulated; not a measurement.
{"what": "The passage of one Ag atom through graphene with a four-atom hole (one C and its three neighbours) whose 6 rim atoms each carry one H.", "series": ["Metals through graphene with a four-atom hole (one C and its three neighbours) whose 6 rim atoms each carry one H (the metal changes)", "Ag through openings in graphene (the opening changes)"], "method": "Plane-wave PAW DFT in our DFT code, with a smooth cutoff about 510 eV, Gaussian smearing of 0.05 eV, a dipole correction and a search for lower electronic states at each minimum and top. Structures, and every value that names no other method, are from r²SCAN+rVV10 on a shifted 2×2 k-mesh, at its own lattice constant. The values of HSE06+rVV10, rev-vdW-DF2, RPBE are single points at those structures, and not their own minima or saddles. HSE06's rVV10 has our DFT code's own fitted damping. RPBE has no dispersion. Each value under energies includes the change that r²SCAN+rVV10 gave on a shifted 4×4 k-mesh. The periodic cell is neutral, with one guest, and the sheet free-standing, with no substrate, metal film or field. Energies are static, with no zero-point or thermal terms, and with collinear spin and no spin–orbit coupling.", "search": "The learned potential PET-MAD-S 1.6 proposed the structures: it dropped the atom on up to ten spots of each face (or of one, where they're alike) and put it at 16 random places in the sheet, all within 3.0 Å of the defect's middle, and relaxed 5 ways through, of which 1 had its minima relaxed in DFT. The minima and tops given here were then relaxed in r²SCAN+rVV10, with every atom free and the cell fixed, the tops by a climbing elastic band. The atom was also dropped into the widest channel in r²SCAN+rVV10 itself. The path is the lowest over all those hops, which may be joined through copies by symmetry. Hops that looked far lower than the highest weren't climbed. No path was tried on which the atom stays behind in place of one of the sheet's, so a lower route may exist.", "lab_check": "The barriers are unchecked, as we found no measured one for a metal's passage through a known opening. Against related measurements, mostly on supported sheets or bulk crystals, r²SCAN+rVV10 missed two of our marks. Taking a top under the free atom's energy plus 0.3 eV as passable, it gave 4 of 5 reported outcomes (3 of them inferred with DFT's help), but not the only one that was blocked, Au at bilayer silica. For K on graphene it gave a binding 46% (0.46 eV) stronger, and a height just over 7% lower, than those on graphite, against marks of 25% and 7%. It met our marks on 6 bond lengths in graphene's holes (1.2% off on average; 4 are EXAFS fits of N-doped carbon powders) and on adatoms' sites and magnetism (5 of 6 right, but not Co's site).", "known_errors": "The search can miss a lower path or minimum. A second one, with other random starts and twice the effort, moved 5 of 58 random cases' barriers by over 0.1 eV: one down by 0.4 eV (53%), and four up by 8 to 14%. Another learned potential led DFT to a barrier over 0.1 eV lower in 2 of 27 (by 4 to 5%), and to such a deeper minimum in 1 of 28 (by 7% of its binding). Cells about twice as large moved 10 barriers by 0.05 eV on average (1.5% of their mean, but 45% of the smallest), and their binding energies by up to 7%, though the cases that depend most on the k-mesh weren't among them. In 4 cases VASP, on the same structures, differed by up to 0.02 eV in the barrier (at most 8%) and up to 0.13 eV in the binding energy (29% of that one).", "definitions": "A minimum counts if the guest has pulled none of the sheet's atoms from its place and lies within 3.8 Å of the defect's axis, or else only where no other was found. A landing is the lowest such one that an atom dropped from that side relaxed into, which can lie within the sheet, or at which the proposed paths stopped at over 0.5 Å from the middle on that side, if the way from there has the same top. A barrier is the path's top over that landing, so it leaves out the energy to get away again afterwards. The binding energy is the free atom's and the empty sheet's, less that of the deepest minimum that counts, which needn't lie on the path. A height is over the sheet's middle plane, as that lies about the atom. The solid metal is fcc Ag.", "empty_sheet": {"cell": "C68H6", "unstrained_lattice_constant_A": 2.455, "faces_are_alike": true, "widest_straight_channel_radius_to_the_nuclei_A": 1.66, "buckling_A": 1.85, "cell_moment_muB": {"r²SCAN+rVV10": 2.0, "HSE06+rVV10": 2.0, "rev-vdW-DF2": 2.0, "RPBE": 2.0}, "work_function_of_the_upper_face_eV": 4.23, "about": "This is the lowest form that was found from starts near the plain cut. One whose atoms have hopped to other sites could be lower.", "largest_move_as_the_opening_relaxed_A": 1.59}, "free_atom_moment_muB": {"r²SCAN+rVV10": 1.0, "HSE06+rVV10": 1.0, "rev-vdW-DF2": 1.0, "RPBE": 1.0}, "energies": {"barrier_from_above_eV": {"r²SCAN+rVV10": 0.94, "HSE06+rVV10": 1.12, "rev-vdW-DF2": 0.98, "RPBE": 1.0}, "binding_energy_eV": {"r²SCAN+rVV10": 0.81, "HSE06+rVV10": 0.69, "rev-vdW-DF2": 0.69, "RPBE": 0.0}, "top_over_the_free_atom_eV": {"r²SCAN+rVV10": 0.12, "HSE06+rVV10": 0.42, "rev-vdW-DF2": 0.29, "RPBE": 0.99}, "deepest_minimum_over_the_solid_metal_eV": {"r²SCAN+rVV10": 2.35}, "top_over_the_solid_metal_eV": {"r²SCAN+rVV10": 3.29}, "deepest_minimum_over_an_adatom_on_the_perfect_sheet_eV": {"r²SCAN+rVV10": -0.54, "HSE06+rVV10": -0.52, "rev-vdW-DF2": -0.53, "RPBE": -0.25}, "top_over_an_adatom_on_the_perfect_sheet_eV": {"r²SCAN+rVV10": 0.4, "HSE06+rVV10": 0.6, "rev-vdW-DF2": 0.46, "RPBE": 0.75}}, "agreement": {"barrier_from_above": "The 4 functionals span 0.18 eV (19% of r²SCAN+rVV10's value), and agree on the sign.", "binding_energy": "The 4 functionals span 0.81 eV (100% of r²SCAN+rVV10's value), and agree on the sign.", "top_over_the_free_atom": "The 4 functionals span 0.87 eV (725% of r²SCAN+rVV10's value), and agree on the sign."}, "rates": {"about": "log₁₀ of the passages a second of an atom at the upper landing, by Arrhenius's law with an assumed, and not calculated, attempt frequency of 10¹³ per second. It leaves out getting away on the far side, and the atom's leaving by easier ways.", "at_100_C": {"r²SCAN+rVV10": 0.3, "HSE06+rVV10": -2.1, "rev-vdW-DF2": -0.2, "RPBE": -0.5, "spread_in_decades": 2.4}, "at_400_C": {"r²SCAN+rVV10": 6.0, "HSE06+rVV10": 4.6, "rev-vdW-DF2": 5.7, "RPBE": 5.5, "spread_in_decades": 1.3}}, "landing_from_above": {"height_A": 1.47, "nearest_neighbours_A": {"C": [2.3, 2.31]}, "guest_hirshfeld_moment_muB": 0.03, "guest_bader_charge_e": 0.42, "largest_move_of_a_sheet_atom_A": 1.74, "cell_moment_muB": {"r²SCAN+rVV10": 1.0, "HSE06+rVV10": 1.0, "rev-vdW-DF2": 0.97, "RPBE": 0.99}, "work_function_of_the_upper_face_eV": 3.99}, "top_of_the_path": {"height_A": -0.04, "nearest_neighbours_A": {"H": [2.08], "C": [2.29, 2.3]}, "guest_hirshfeld_moment_muB": 0.04, "guest_bader_charge_e": 0.55, "largest_move_of_a_sheet_atom_A": 0.73, "cell_moment_muB": {"r²SCAN+rVV10": 1.0, "HSE06+rVV10": 1.0, "rev-vdW-DF2": 0.99, "RPBE": 1.0}, "work_function_of_the_upper_face_eV": 4.05, "energy_of_bending_the_sheet_alone_eV": 0.83}, "path": {"about": "From above to below, in r²SCAN+rVV10, without the finer mesh. Energies count from the landing from above, and the images' include the smearing's entropy.", "steps": [{"minimum_eV": 0.0, "height_A": 1.47, "nearest_neighbours_A": {"C": [2.3, 2.31]}}, {"hop": "climbed", "top_eV": 0.96, "images_height_A": [1.47, 1.33, 0.87, 1.27, -0.04, -1.13, -0.97, -1.46, -1.47], "images_eV": [0.0, 0.17, 0.92, 0.76, 0.96, 0.78, 0.88, 0.1, 0.01], "images_cell_moment_muB": [1.0, 1.0, 1.0, 1.0, 1.0, 1.0, 1.0, 1.0, 1.0], "its_dips_relaxed": [{"minimum_eV": 0.74, "height_A": 1.5, "nearest_neighbours_A": {"C": [2.16]}}, {"minimum_eV": 0.73, "height_A": -1.49, "nearest_neighbours_A": {"C": [2.16]}}]}, {"minimum_eV": 0.0, "height_A": -1.47, "nearest_neighbours_A": {"C": [2.3, 2.31]}}], "crosses_this_far_from_the_axis_A": 0.6}, "structures": {"about": "Cartesian positions in Å, from r²SCAN+rVV10, of the guest and of 24 of the sheet's atoms about its way.", "cell": [[14.728, 0.0, 0.0], [-7.364, 12.755, 0.0], [0.0, 0.0, 14.0]], "empty": ["C -1.37 2.21 0.92", "C -1.26 3.55 0.54", "C 1.23 -2.29 -0.92", "C 2.45 -2.87 -0.54", "C 2.52 0.05 -0.02", "C 3.68 -0.70 -0.20", "C 1.30 2.16 0.02", "C 2.51 1.45 0.00", "C 1.24 3.54 0.20", "C -3.67 -0.69 0.25", "C -3.65 -2.11 0.00", "C -2.43 -2.83 -0.25", "C -2.55 0.05 0.67", "C -3.72 2.15 0.33", "C -2.54 1.46 0.68", "C 0.00 -4.30 -0.33", "C -1.23 -2.23 -0.67", "C -0.01 -2.93 -0.68", "H -1.23 -1.19 -0.97", "H -1.65 -0.47 0.97", "H -0.54 1.70 1.38", "H 0.41 1.59 -0.18", "H 1.58 -0.44 0.17", "H 1.20 -1.31 -1.38"], "landing_from_above": ["Ag 1.16 -0.64 0.90", "C -1.30 2.17 0.63", "C -1.23 3.53 0.31", "C 1.16 -2.28 -0.72", "C 2.45 -2.87 -0.51", "C 2.56 0.13 -0.78", "C 3.71 -0.68 -0.54", "C 1.35 2.25 -0.58", "C 2.54 1.53 -0.51", "C 1.25 3.56 -0.12", "C -3.68 -0.70 0.36", "C -3.68 -2.12 0.16", "C -2.46 -2.86 -0.05", "C -2.53 0.04 0.67", "C -3.71 2.14 0.37", "C -2.50 1.44 0.59", "C -0.02 -4.31 -0.05", "C -1.28 -2.29 -0.51", "C -0.06 -2.96 -0.43", "H -1.28 -1.27 -0.87", "H -1.61 -0.47 0.93", "H -0.39 1.63 0.88", "H 0.46 1.74 -0.94", "H 1.85 -0.16 -1.52", "H 1.04 -1.53 -1.48"], "top_of_the_path": ["Ag -0.49 -0.26 -0.03", "C -1.41 2.25 1.12", "C -1.26 3.58 0.68", "C 1.25 -2.34 -1.11", "C 2.47 -2.89 -0.67", "C 2.53 0.05 -0.10", "C 3.69 -0.70 -0.31", "C 1.32 2.17 0.10", "C 2.51 1.45 0.00", "C 1.24 3.54 0.31", "C -3.67 -0.68 0.29", "C -3.64 -2.10 0.00", "C -2.43 -2.83 -0.29", "C -2.59 0.05 0.86", "C -3.72 2.16 0.39", "C -2.55 1.49 0.84", "C 0.02 -4.30 -0.38", "C -1.25 -2.26 -0.86", "C 0.01 -2.95 -0.84", "H -1.40 -1.47 -1.61", "H -1.96 -0.48 1.59", "H -0.57 1.76 1.59", "H 0.39 1.63 -0.09", "H 1.60 -0.48 0.09", "H 1.25 -1.37 -1.59"]}, "run_times": ["relaxation with r²SCAN+rVV10 in our DFT code (2 atoms): 4 s on 8 vCPUs (AMD EPYC).", "starting structures, relaxed by the learned potential PET-MAD-S 1.6 (74 atoms): 132 s on 4 vCPUs (AMD EPYC).", "r²SCAN+rVV10 relaxations in our DFT code, with searches for lower electronic states, 19 runs (74 to 75 atoms): 237 to 924 s each on 16 vCPUs (AMD EPYC, Intel Xeon).", "a search for resting places and paths, by the learned potential PET-MAD-S 1.6 (75 atoms): 912 s on 8 vCPUs (AMD EPYC).", "r²SCAN+rVV10 climbing elastic band in our DFT code, with a search for lower electronic states at its top (75 atoms): 1,784 s on 16 vCPUs (Intel Xeon).", "single points in our DFT code, with searches for lower electronic states, by r²SCAN+rVV10, rev-vdW-DF2, RPBE, 4 runs (1 to 75 atoms): 39 to 586 s each on 16 vCPUs (AMD EPYC).", "HSE06+rVV10 single point in our DFT code, started from r²SCAN+rVV10's, with searches for lower electronic states, 4 runs (1 to 75 atoms): 16 to 53 s each on one H200.", "single points in our DFT code, with searches for lower electronic states, by r²SCAN+rVV10 (74 atoms): 179 s on 16 vCPUs (Intel Xeon).", "r²SCAN+rVV10 relaxation of the solid metal in our DFT code (1 atoms): 7 s on 8 vCPUs (AMD EPYC)."]}